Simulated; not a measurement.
{"formula": "Na4Lu(CO3)3F", "space_group": "Cc", "property": "orbital make-up of the electronic states", "method": {"name": "r²SCAN, with Löwdin's projections of the states", "program": "our DFT code", "known_error": "In our tests on 61 crystals, our DFT code and VASP agreed within 0.05 eV on a centre and 1 point on a share nine times in ten, but another choice of orbitals often changes a share by 10 to 60% of itself, and typically moves a centre by 0.1 eV, or by 0.3 for an early metal's d and 0.7 for a metal's p."}, "notes": ["Our DFT code projects the states on free atoms' orbitals, made orthogonal by Löwdin's method, and our own script averages over energy, so counts and shares are approximate.", "A shell's centre is the mean energy of the middle 80% of its filled states, over all its element's atoms, and its marks are the means around their 10% and 90% points. Its count includes its share of the bonds, so a formally empty shell has one too.", "What a shell has below the lowest energy that is counted, as in the 2s bands of N, O and F, is left out, so its count can be short.", "Energies are from the valence-band top, and states are counted down to −12 eV. A shell may have gaps between its marks, so its centre is a mean and needn't be a level. Weight in a distant band can pull a mark far out, and the centre too.", "The shares of the highest filled and the lowest empty state are means over any states that are degenerate with them. Those within 0.3 eV can differ, since a flatter band nearby can outweigh that state.", "The d shell of Lu is wide enough to take in part of the neighbours' states, so its weight in the filled states can be too high.", "r²SCAN puts Lu's filled 4f levels too high, so their centre is too shallow.", "These states are calculated without spin–orbit coupling, which would split Lu 4f.", "The remaining notes are on the crystal's structure and ground state.", "The gap in r²SCAN is typically 20 to 30% too narrow, by our tests."], "caution": "Some of these results are doubtful; see the notes after them.", "structure": {"cell": {"a": 7.961, "b": 15.865, "c": 13.767, "beta": 101.15}, "sites": [["Na", "4a", 0, 0.0002, 0], ["Na", "4a", 0.118, 0.3912, 0.8352], ["Na", "4a", 0.1237, 0.4016, 0.581], ["Na", "4a", 0.1285, 0.3788, 0.3386], ["Na", "4a", 0.13, 0.3869, 0.0824], ["Na", "4a", 0.2334, 0.1776, 0.3948], ["Na", "4a", 0.2483, 0.1624, 0.1563], ["Na", "4a", 0.2602, 0.1806, 0.9166], ["Lu", "4a", 0.2498, 0.2069, 0.6444], ["Lu", "4a", 0.4913, 0.4796, 0.2543], ["C", "4a", 0.3512, 0.0129, 0.6764], ["C", "4a", 0.36, 0.0036, 0.9211], ["C", "4a", 0.4242, 0.32, 0.765], ["C", "4a", 0.4404, 0.2994, 0.5303], ["C", "4a", 0.4385, 0.307, 0.0216], ["C", "4a", 0.4449, 0.3047, 0.2639], ["O", "4a", 0.0023, 0.2561, 0.0979], ["O", "4a", 0.0359, 0.1215, 0.2709], ["O", "4a", 0.036, 0.1482, 0.9989], ["O", "4a", 0.0687, 0.1427, 0.5217], ["O", "4a", 0.097, 0.1628, 0.7583], ["O", "4a", 0.1875, 0.0001, 0.1609], ["O", "4a", 0.1957, 0.0127, 0.8882], ["O", "4a", 0.2691, 0.3331, 0.7171], ["O", "4a", 0.2749, 0.2974, 0.5013], ["O", "4a", 0.2918, 0.3227, 0.9717], ["O", "4a", 0.3205, 0.3568, 0.2386], ["O", "4a", 0.4073, 0.0899, 0.6803], ["O", "4a", 0.424, 0.0698, 0.44], ["O", "4a", 0.4291, 0.2314, 0.2943], ["O", "4a", 0.4529, 0.07, 0.9347], ["O", "4a", 0.4538, 0.0488, 0.1866], ["O", "4a", 0.4611, 0.2463, 0.8005], ["O", "4a", 0.4701, 0.2403, 0.0772], ["F", "4a", 0.3146, 0.4997, 0.3507], ["F", "4a", 0.3254, 0.4973, 0.1133]], "relaxed_in": "r²SCAN", "starting_structure": "a calculated one from the Materials Project"}, "values": {"filled_shells": {"Lu 5d": {"electrons_per_atom": 1.1, "centre_eV": -4.13, "lower_mark_eV": -7.4, "upper_mark_eV": -1.3}, "Lu 4f": {"electrons_per_atom": 14.0, "centre_eV": -2.35, "lower_mark_eV": -2.7, "upper_mark_eV": -1.9}, "C 2p": {"electrons_per_atom": 1.4, "centre_eV": -6.1, "lower_mark_eV": -6.8, "upper_mark_eV": -5.4}, "O 2p": {"electrons_per_atom": 4.8, "centre_eV": -3.24, "lower_mark_eV": -7.1, "upper_mark_eV": -0.8}, "F 2p": {"electrons_per_atom": 5.7, "centre_eV": -3.54, "lower_mark_eV": -4.0, "upper_mark_eV": -2.5}}, "shares_within_0.3_eV_of_the_valence_band_top_percent": {"O 2p": 97, "Lu 5d": 1, "the rest": 1}, "shares_within_0.3_eV_of_the_conduction_band_bottom_percent": {"C 2p": 12, "O 2p": 7, "Lu 5d": 6, "the rest": 75}, "shares_of_the_highest_filled_state_percent": {"O 2p": 98, "Lu 5d": 1, "the rest": 1}, "shares_of_the_lowest_empty_state_percent": {"Lu 5d": 2, "C 2p": 2, "O 2p": 1, "the rest": 95}}, "ground_state": {"method": "r²SCAN", "program": "our DFT code", "energy_above_hull_meV_per_atom": 0, "magnetic_order": "none"}, "notes_on_the_results": {"notes": ["The rest of the states lies in shells that aren't named, such as most elements' outer s, or in no orbital, as between the atoms. At the conduction-band bottom it is so large that the named shells are a poor description. Most metals' empty p shells aren't projected on, so their neighbours' counts and shares take in part of that weight."]}, "run_times": {"this_property": ["Our DFT code, r²SCAN single point with density of states (72 atoms, 48 k-points, 256-point k-mesh for the density of states): 12 min on 16 vCPUs (AMD EPYC)."]}}